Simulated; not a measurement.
{"formula": "Li4TiMoO6", "space_group": "C2", "property": "band gap", "method": {"name": "HSE06, without phonons or spin–orbit coupling", "program": "dft", "known_error": "In our one test on a magnet of a 4d or 5d metal HSE06's gap was about 2 eV wider than the measured one, and in 44 magnetic insulators of 3d metals it missed by 0.7 eV on average."}, "notes": ["Whether the gap is direct is judged in the zone of the magnetic cell, which is twice as large as the crystal's primitive cell and folds its bands.", "An atomic sphere holds only a third to three quarters of a 4d or 5d ion's spin.", "The remaining notes are on the crystal's structure and ground state.", "The gap in r²SCAN+U may be too narrow, but a U on Mo or W can also open a gap in a crystal that is really a metal.", "r²SCAN+U can choose the wrong magnetic order, or give one to a crystal that really has none."], "caution": "Some of these results are doubtful; see the notes after them.", "values": {"band_gap_eV": 1.74, "gap_type": "indirect, but nearly direct", "least_direct_gap_eV": 1.76, "sizes_of_the_largest_moments_within_atomic_spheres_μB": {"Mo": 1.03}}, "structure": {"cell": {"a": 5.188, "b": 8.818, "c": 5.14, "beta": 110.67}, "sites": [["Li", "2a", 0, 0, 0], ["Li", "2a", 0, 0.3161, 0], ["Li", "2a", 0, 0.6561, 0], ["Li", "2b", 0, 0.1611, 0.5], ["Ti", "2b", 0, 0.486, 0.5], ["Mo", "2b", 0, 0.8281, 0.5], ["O", "4c", 0.2265, 0.6551, 0.7301], ["O", "4c", 0.2399, 0.4836, 0.2704], ["O", "4c", 0.2413, 0.3366, 0.735]], "relaxed_in": "r²SCAN+U (U = 1.4 eV on Ti and 2.7 eV on Mo)", "starting_structure": "a calculated one from the Open Quantum Materials Database"}, "ground_state": {"method": "r²SCAN+U", "program": "dft", "energy_above_hull_meV_per_atom": 15, "band_gap_eV": 1.54, "magnetic_order": "antiferromagnetic"}, "notes_on_the_results": {"notes": ["HSE06 can hold up moments and open a false gap in a compound of a 4d or 5d metal that is really a metal, as many ruthenates and molybdates are."]}, "run_times": {"this_property": ["HSE06 single point with band energies, 2 runs (24 atoms, 32 k-points, bands at 1 k-point, spin-polarised): 34 to 39 s each on 16 vCPUs.", "PBEsol+U single point, 2 runs (24 atoms, 12 k-points, spin-polarised): 9 to 12 s each on 4 vCPUs (Intel Xeon).", "PBEsol+U search for the lowest filling of the orbitals (24 atoms, 12 k-points, spin-polarised, light settings): 52 s on 4 vCPUs (Intel Xeon).", "Together these used 24 vCPU-minutes."]}}